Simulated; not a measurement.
{"formula": "Mg2IrIn", "space_group": "P6_3/mmc", "property": "Bader charges", "method": {"name": "r²SCAN, with Bader's analysis of the density", "program": "our DFT code", "known_error": "In our tests on over 100 crystals, our DFT code's and VASP's mean charges of an element differed by 0.01 e in the median, and by about 0.3 e at most, in perchlorates, where our DFT code's match a calculation with all the electrons."}, "notes": ["A Bader charge is not an oxidation state: in a salt it's usually smaller, and in an alloy it also counts how the atoms share the space.", "Our own script averages the atoms' charges, and gives any maximum of the density on a bond between two like atoms of a non-metal or metalloid to those atoms.", "Electrons between the atoms, as in an electride, count as an atom's unless the density has a maximum there.", "The values leave out spin–orbit coupling."], "structure": {"cell": {"a": 4.625, "c": 8.282}, "sites": [["Mg", "4f", "1/3", "2/3", 0.578], ["Ir", "2c", "1/3", "2/3", 0.25], ["In", "2b", 0, 0, 0.25]], "relaxed_in": "r²SCAN", "starting_structure": "a calculated one from the Open Quantum Materials Database"}, "values": {"mean_charges_e": {"Mg": 1.53, "Ir": -3.07, "In": 0.01}, "mean_basin_volumes_Å3": {"Mg": 6.7, "Ir": 39.4, "In": 23.9}}, "ground_state": {"method": "r²SCAN", "program": "our DFT code", "energy_above_hull_meV_per_atom": 0, "magnetic_order": "none"}, "run_times": {"this_property": ["Our DFT code, r²SCAN single point with Bader charges (8 atoms, 726 k-points): 14 s on 4 vCPUs (AMD EPYC)."]}}